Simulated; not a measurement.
{"property": "cleavage", "host": "PtSi", "host_structure": "MnP-type", "plane": "(0 1 1)", "series": ["The cleavage of MnP-type PtSi", "The cleavage of MnP-type crystals on (0 1 1)"], "definition": "The work of separation is the energy to part the crystal at a cut, per unit area, and so is the sum of the two new faces' energies. The rigid one moves the two sides apart with no atom relaxed, and the traction is its slope with the opening. The cut is the one with the lowest relaxed work that was found in the plane's own cell, and the lowest work also counts any wider cell that was searched. Griffith's toughness is the stress intensity at which a sharp mode-I crack on this plane releases the lowest work, by anisotropic elasticity in plane strain. It is given as a range over the directions of the crack's front. It leaves out lattice trapping and plastic flow, so a ductile metal's real toughness is far higher. The z axis is the plane's normal, so a slab's upper face is (0 1 1).", "method": "r²SCAN in VASP 6.6.1 (a patched build), on 40 atoms that are 15.4 Å thick, in a cell of 5.61 × 6.96 Å, with about 12.5 Å of vacuum once they're apart. The learned potential PET-MAD ranked 21 cuts of the plane's own cell, and searched the lowest for other forms, in 160 relaxations from shakes and bursts of heat. No wider cell was searched. r²SCAN then relaxed the starts that are listed, and every value and structure here is DFT's. No atom was added or removed, and a reconstruction of a longer period would be missed. Proposed forms in which a layer peels off were left out, since in a metastable crystal they begin another phase. So were clean faces on which the search's heat or hard shakes had put an atom on another element's site, or sunk one metal below another, which takes diffusion. The slab's middle, with 8 of its atoms, was held as in the crystal. The rest was relaxed on 12 k-points, and the energy is on 36 k-points, with Methfessel–Paxton smearing of 0.2 eV and, where its faces differ, a dipole correction. A relaxation had that only if the slab has a gap and its two vacuum levels differ by over 1 eV. The closed cell has the same points in the plane, and its cut was opened by lengthening its third vector, with fewer points along that as it opens, which can move the curve's tail by up to 3% of the work. All values are from plane waves to 600 eV and the PAW datasets Pt_sv_GW and Si. Stresses were corrected for the basis's Pulay stress. Moments, parallel on each face, were tried on any d elements among the atoms that lose bonds. A magnetic state is given if it's over 4 meV lower, so where moments are just setting in, a traction can be too high by a few per cent of the peak. PBEsol, RPBE and r²SCAN+rVV10 repeated the key energies, and the traction at r²SCAN's peak, as single points on its structures, strained to their own lattices, but for r²SCAN+rVV10, which is on r²SCAN's. The other functionals had the starting moments of r²SCAN's magnetic states, and tried no others. Bader's charges are from critic2. Neighbours are listed out to 2.95 Å, or to 1.22 times the nearest one's distance if that is more, and gaps are those on the k-mesh. There is no spin–orbit coupling, zero-point motion or temperature.", "known_errors": "The main method missed its check against published measurements, most of them taken from abstracts or at second hand: Griffith's toughness was off by 64% (1.3 MPa√m) at the median of 12 measured planes of metallic crystals, and too low in 9, as plastic flow adds to the real one, and the order was right in 60% of the pairs whose measurements differ by over 30%. The plane of lowest toughness was one that is seen to cleave most readily in 36 of 47 crystals. In a sample of planes, a finer k-mesh or a thicker slab moved the work by under 1%, but by 3% where a face reconstructs deeply. Single points in a second code, our DFT code, on the same structures gave most works within 2%, and all within about 4%. With dispersion a slab still attracts its images: twice the vacuum raised such functionals' works by up to 0.013 J/m², which is 3% of a layered crystal's. A harder search of the wider cells was then added wherever a wider form competes, except in metallic elements, but such a plane may have a still lower one. The traction is that of the cut of the lowest rigid work, and on the learned potential another cut's peak is over 10% lower in 4% of planes.", "doubts": ["Some of these results are doubtful; see the notes after them."], "rigid_work_of_separation_J_per_m2": {"r2SCAN": 2.87, "PBEsol": 3.06, "RPBE": 2.25, "r2SCAN+rVV10": 3.45}, "relaxed_work_of_separation_J_per_m2": {"r2SCAN": 2.44, "PBEsol": 2.7, "RPBE": 1.876, "r2SCAN+rVV10": 3.01}, "agreement_on_the_lowest_work": "The methods span 1.13 J/m², or 45% of their mean size.", "peak_traction_GPa": {"r2SCAN": 23.2, "PBEsol": 24.2, "RPBE": 20.0, "r2SCAN+rVV10": 24.6}, "agreement_on_the_traction": "The methods span 4.6 GPa, or 20% of their mean size.", "opening_at_the_peak_r2SCAN_ang": 0.45, "cut": {"bonds_broken_in_the_cell": "4 Pt–Si of 2.44 Å, 4 Pt–Si of 2.66 Å, 2 Si–Si of 2.87 Å, 2 Pt–Pt of 2.93 Å", "outermost_atoms": "2 Si on both faces", "gap_between_its_atomic_planes_ang": 1.03, "bonds_broken_per_nm2": 30.7, "rigid_work_per_broken_bond_r2SCAN_eV": 0.58}, "perfect_crystal_r2SCAN": {"space_group": "Pnma (62)", "conventional_cell_to_which_the_indices_refer": {"a_ang": 5.612, "b_ang": 3.61, "c_ang": 5.952}, "atoms": [{"element": "Si", "neighbours_ang": "1 Pt at 2.416, 2 Pt at 2.439, 1 Pt at 2.535, 2 Pt at 2.665, 2 Si at 2.867", "bader_charge_e": 1.19}, {"element": "Pt", "neighbours_ang": "1 Si at 2.416, 2 Si at 2.439, 1 Si at 2.535, 2 Si at 2.665, 2 Pt at 2.884, 2 Pt at 2.931", "bader_charge_e": -1.19}]}, "rigid_opening_r2SCAN": {"columns": ["opening_ang", "energy_J_per_m2", "traction_GPa"], "rows": ["0 | 0.0 | 0.3", "0.15 | 0.126 | 14.8", "0.3 | 0.405 | 21.4", "0.45 | 0.744 | 23.2", "0.6 | 1.087 | 22.2", "0.8 | 1.501 | 18.7", "1.05 | 1.9 | 13.3", "1.4 | 2.265 | 8.06", "1.9 | 2.555 | 4.03", "2.6 | 2.743 | 1.68", "3.6 | 2.854 | 0.33", "apart | 2.874 | –"]}, "starts_on_the_coarser_mesh_r2SCAN": [{"start": "the rigid cut", "cut": {"bonds_broken_in_the_cell": "2 Pt–Si of 2.42 Å, 4 Pt–Si of 2.44 Å, 2 Pt–Si of 2.54 Å, 4 Pt–Si of 2.66 Å, 4 Si–Si of 2.87 Å, 2 Pt–Pt of 2.93 Å", "outermost_atoms": "1 Si on both faces", "shape": "the sides interlock by 1.03 Å"}, "work_J_per_m2": 3.06, "ended": "with atoms on other sites"}, {"start": "the rigid cut", "work_J_per_m2": 2.44, "ended": "as the one given"}, {"start": "the rigid cut", "cut": {"bonds_broken_in_the_cell": "1 Pt–Si of 2.42 Å, 4 Pt–Si of 2.44 Å, 1 Pt–Si of 2.54 Å, 4 Pt–Si of 2.66 Å, 2 Si–Si of 2.87 Å, 2 Pt–Pt of 2.93 Å", "outermost_atoms": "1 Si on both faces", "shape": "it shares one atomic plane's atoms between the sides"}, "work_J_per_m2": 2.88}, {"start": "another start's end, with its atoms renumbered", "work_J_per_m2": 3.06}, {"start": "the potential's lowest", "cut": {"bonds_broken_in_the_cell": "1 Pt–Si of 2.42 Å, 4 Pt–Si of 2.44 Å, 1 Pt–Si of 2.54 Å, 4 Pt–Si of 2.66 Å, 2 Si–Si of 2.87 Å, 2 Pt–Pt of 2.93 Å", "outermost_atoms": "1 Si on both faces", "shape": "it shares one atomic plane's atoms between the sides"}, "work_J_per_m2": 2.96}, {"start": "the potential's lowest", "cut": {"bonds_broken_in_the_cell": "2 Pt–Si of 2.42 Å, 4 Pt–Si of 2.44 Å, 2 Pt–Si of 2.54 Å, 4 Pt–Si of 2.66 Å, 4 Si–Si of 2.87 Å, 2 Pt–Pt of 2.93 Å", "outermost_atoms": "1 Si on both faces", "shape": "the sides interlock by 1.03 Å"}, "work_J_per_m2": 3.4}, {"start": "a shake of the best", "work_J_per_m2": 2.44}], "relaxed_slab_r2SCAN": {"work_function_eV": 4.99, "outermost_atoms_of_either_face": [{"element": "Si", "depth_ang": 0.0, "moved_outwards_ang": -0.09, "moved_sideways_ang": 0.23, "neighbours_ang": "2 Pt at 2.476, 2 Pt at 2.533, 1 Si at 2.722", "bader_charge_e": 0.8}, {"element": "Pt", "depth_ang": 0.96, "moved_outwards_ang": -0.19, "moved_sideways_ang": 0.23, "neighbours_ang": "1 Si at 2.349, 1 Si at 2.461, 3 Si at 2.476, 1 Pt at 2.827, 1 Pt at 2.846, 1 Pt at 2.939", "bader_charge_e": -1.26}, {"element": "Pt", "depth_ang": 1.13, "moved_outwards_ang": -0.01, "moved_sideways_ang": 0.18, "neighbours_ang": "1 Si at 2.420, 1 Si at 2.432, 2 Si at 2.533, 1 Si at 2.561, 1 Pt at 2.827, 1 Pt at 2.846, 1 Pt at 2.939", "bader_charge_e": -1.04}, {"element": "Si", "depth_ang": 1.84, "moved_outwards_ang": 0.13, "moved_sideways_ang": 0.15, "neighbours_ang": "1 Pt at 2.420, 1 Pt at 2.432, 1 Pt at 2.461, 1 Pt at 2.474, 1 Pt at 2.533, 1 Si at 2.722, 1 Pt at 2.770, 1 Si at 2.929", "bader_charge_e": 1.19}], "structure": {"cell_ang": [[5.612, 0.0, 0.0], [0.0, 6.961, 0.0], [0.0, 0.0, 26.9]], "atoms_ang": ["Si -4.611 0.487 6.337", "Si -3.807 3.967 6.337", "Pt 0.018 -1.580 7.295", "Pt -2.824 1.901 7.295", "Pt -5.573 2.541 7.464", "Pt -2.846 -0.940 7.464", "Si -1.003 0.477 8.178", "Si -1.803 -3.003 8.178", "Si -4.541 -1.216 9.363", "Si -3.878 2.264 9.363", "Pt 0.029 -3.248 10.241", "Pt -2.836 0.232 10.241", "Pt -5.658 0.788 10.503", "Pt -2.761 -2.693 10.503", "Si -1.010 -1.268 11.375", "Si -1.796 -4.748 11.375", "Si -4.613 -3.025 12.423", "Si -3.805 0.456 12.423", "Pt 0.038 -5.098 13.277", "Pt -2.844 -1.618 13.277", "Pt -5.650 -1.047 13.623", "Pt -2.768 -4.528 13.623", "Si -0.999 -3.120 14.477", "Si -1.807 -6.601 14.477", "Si -4.602 -4.878 15.525", "Si -3.816 -1.397 15.525", "Pt 0.045 -6.933 16.397", "Pt -2.852 -3.453 16.397", "Pt -5.642 -2.897 16.658", "Pt -2.777 -6.378 16.658", "Si -1.072 -4.929 17.537", "Si -1.735 -8.409 17.537", "Si -4.609 -6.622 18.722", "Si -3.809 -3.142 18.722", "Pt -0.039 -8.686 19.436", "Pt -2.767 -5.205 19.436", "Pt -5.631 -4.565 19.605", "Pt -2.788 -8.046 19.605", "Si -1.001 -6.632 20.563", "Si -1.805 -10.113 20.563"]}}, "notes_on_the_results": {"doubts": ["In r²SCAN this structure is unstable, or nearly so, even with no load: its lowest phonon is 0.87i THz at Γ, and its stiffness's least eigenvalue 54 GPa. So the values are those of a crystal that may distort only as far as its cell and symmetry allow.", "The real crystal is stable. "]}, "run_times": ["r²SCAN relaxation of the crystal, in VASP (8 atoms): 4,678 s on 32 vCPUs (AMD EPYC).", "a search of cuts and their faces on the learned potential PET-MAD (40 atoms): 584 s on 16 vCPUs (AMD EPYC).", "r²SCAN relaxation of a slab, in VASP, 7 runs (40 atoms): 635 to 6,136 s each on 32 vCPUs (AMD EPYC, Intel Xeon).", "r²SCAN trial of moments, in VASP (40 atoms): 2,145 s on 32 vCPUs (AMD EPYC).", "r²SCAN relaxation of a slab, from a shake, in VASP (40 atoms): 1,791 s on 32 vCPUs (AMD EPYC).", "r²SCAN single point of a slab, in VASP, 5 runs (40 atoms): 432 to 5,662 s each on 32 vCPUs (AMD EPYC, Intel Xeon).", "r²SCAN single point of the closed cell, in VASP (40 atoms): 683 s on 32 vCPUs (Intel Xeon).", "r²SCAN single point of a partly opened cut, in VASP, 10 runs (40 atoms): 456 to 1,486 s each on 32 vCPUs (AMD EPYC, Intel Xeon).", "PBEsol relaxation of the crystal, in VASP (8 atoms): 160 s on 32 vCPUs (AMD EPYC).", "PBEsol single point of the closed cell, in VASP (40 atoms): 451 s on 32 vCPUs (AMD EPYC).", "PBEsol single point of a slab, in VASP, 2 runs (40 atoms): 657 to 946 s each on 32 vCPUs (Intel Xeon).", "PBEsol single point of a partly opened cut, in VASP (40 atoms): 423 s on 32 vCPUs (Intel Xeon).", "RPBE relaxation of the crystal, in VASP (8 atoms): 227 s on 32 vCPUs (AMD EPYC).", "RPBE single point of the closed cell, in VASP (40 atoms): 363 s on 32 vCPUs (AMD EPYC).", "RPBE single point of a slab, in VASP, 2 runs (40 atoms): 755 to 948 s each on 32 vCPUs (AMD EPYC).", "RPBE single point of a partly opened cut, in VASP (40 atoms): 384 s on 32 vCPUs (Intel Xeon).", "r²SCAN+rVV10 single point of the closed cell, in VASP (40 atoms): 866 s on 32 vCPUs (AMD EPYC).", "r²SCAN+rVV10 single point of a slab, in VASP, 2 runs (40 atoms): 1,303 to 1,381 s each on 32 vCPUs (AMD EPYC).", "r²SCAN+rVV10 single point of a partly opened cut, in VASP (40 atoms): 1,466 s on 32 vCPUs (AMD EPYC).", "r²SCAN phonons and stiffness of the unstrained crystal, in VASP (32 atoms): 6,744 s on 32 vCPUs (AMD EPYC)."]}